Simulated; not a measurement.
{"material": "amorphous Fe₇₆B₁₃Zr₁₁", "nominal_atomic_percent": {"B": 13.0, "Fe": 76.0, "Zr": 11.0}, "how_its_cells_were_made": "The learned potential PET-OMat-S 1.0 cooled 4 melts of about 100 atoms (starting temperature 2900 to 3200 K) at 79 to 89 K/ps, with its pressure corrected to DFT's, to 45% of their starting temperature, and then to 300 K in a few ps. VASP, in r²SCAN at one k-point, with collinear spin from a ferromagnetic start, then relaxed each glass's atoms and volume at 0 K. So fast a quench leaves more disorder than a real glass has, and the composition may really crystallise or unmix.", "cell": "Number 3 of 4. One cell's values scatter about the glass's.", "atoms_in_the_cell": {"B": 12, "Fe": 74, "Zr": 11}, "structure": {"method": "A learned potential's quench, relaxed in r²SCAN by VASP.", "cubic_cell_side_angstrom": 10.611, "positions_angstrom": {"B": [[4.34, 6.99, 10.07], [0.71, 7.99, 3.35], [2.4, 7.47, 2.73], [2.99, 5.77, 6.22], [0.24, 4.08, 6.54], [4.14, 1.58, 7.96], [5.11, 0.17, 8.61], [6.72, 2.33, 6.45], [3.58, 2.15, 3.69], [6.09, 0.45, 10.0], [8.31, 7.94, 0.73], [8.84, 4.51, 1.31]], "Fe": [[0.79, 6.08, 9.69], [2.12, 2.56, 0.09], [8.12, 3.68, 9.86], [2.01, 3.41, 2.38], [5.78, 2.5, 4.35], [8.21, 8.62, 9.38], [1.32, 3.95, 8.72], [5.39, 0.63, 6.59], [2.24, 8.75, 4.38], [3.17, 10.22, 7.98], [6.41, 4.65, 5.23], [9.86, 7.22, 8.28], [7.6, 6.26, 8.59], [10.61, 8.23, 10.55], [9.45, 8.64, 2.25], [9.02, 5.84, 6.24], [9.6, 7.03, 4.1], [9.02, 6.11, 10.47], [3.75, 4.14, 4.61], [2.84, 7.76, 6.71], [5.63, 5.12, 2.98], [0.66, 1.4, 1.77], [6.44, 2.3, 0.42], [4.46, 3.14, 1.94], [1.48, 9.29, 1.8], [7.22, 10.43, 7.89], [8.99, 2.28, 0.98], [2.46, 7.38, 0.52], [0.18, 4.91, 4.6], [2.45, 0.33, 3.82], [0.1, 3.95, 0.32], [7.35, 0.66, 5.29], [8.15, 1.0, 9.81], [4.94, 0.35, 3.95], [1.54, 10.54, 6.17], [9.61, 4.45, 8.24], [6.16, 2.12, 8.58], [1.9, 6.36, 4.55], [7.5, 6.18, 1.71], [7.09, 4.16, 7.56], [10.46, 1.96, 9.63], [1.69, 0.02, 10.32], [9.89, 10.43, 0.58], [3.76, 3.59, 8.87], [2.08, 1.64, 8.39], [3.89, 9.66, 5.66], [4.63, 6.93, 1.55], [0.21, 2.12, 7.12], [3.18, 0.98, 1.75], [1.01, 5.93, 7.13], [4.8, 5.44, 7.15], [3.04, 6.08, 8.64], [6.27, 9.1, 5.41], [2.73, 4.88, 0.26], [4.87, 3.17, 6.68], [1.72, 8.27, 8.71], [0.17, 10.17, 3.73], [8.51, 5.05, 3.51], [3.84, 9.13, 2.66], [8.24, 8.48, 6.86], [8.51, 1.98, 7.71], [6.72, 6.65, 6.46], [6.41, 7.47, 10.55], [4.14, 1.47, 10.07], [7.23, 6.9, 4.27], [7.38, 9.93, 0.57], [9.66, 0.35, 5.79], [8.5, 9.2, 4.56], [10.04, 3.42, 2.71], [3.3, 1.6, 5.84], [5.57, 0.6, 1.65], [7.22, 3.48, 2.32], [3.13, 5.47, 2.59], [2.4, 3.89, 6.63]], "Zr": [[8.74, 3.15, 5.32], [10.26, 10.18, 8.36], [1.03, 2.36, 4.61], [8.33, 0.81, 2.92], [5.65, 4.87, 10.3], [6.51, 8.7, 2.56], [0.41, 6.02, 1.93], [5.3, 8.24, 7.96], [4.53, 6.98, 4.63], [0.22, 8.25, 5.94], [4.27, 9.41, 10.61]]}}, "density": {"method": "The volume that VASP's r²SCAN gave after the learned potential's quench.", "known_error": "Against 31 measured amorphous metals it was 3% high on average, and its root-mean-square error in a change was 9%.", "g_per_cm3": 7.32}}